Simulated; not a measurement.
{"fragment": "cyclo[C(CH2CH3)CH2CH2CH2CH]", "formula": "C7H12", "face": "NiAl(110)", "about": "Part of a network of reactions for the thermal atomic layer deposition of NiAl on itself. The slab was cut from the crystal at rev-vdW-DF2's lattice (a = 2.881 Å), and is 6.2 Å thick, with its lowest 50% of atoms held and Al and Ni outermost. In rev-vdW-DF2 it had the lowest surface energy of 8 endings of 5 low-index faces that aren't polar, each in its smallest cell, at chemical potentials midway between those of the film's equilibria with its two neighbouring solids. In rev-vdW-DF2's tests of this slab with Cl, CO and an adatom, a finer k-mesh than the energies' moved an energy of adsorption by up to 0.02 eV (1.2%), a wider cell (where the site was the same) by 0.01 eV (1.1%), and more held layers by 0.04 eV (2.9%), where the percentages are of those energies' mean size.", "method": "Plane-wave PAW DFT. rev-vdW-DF2 made the structures and vibrations, from starts that learned potentials proposed, and r²SCAN+rVV10, optB88-vdW and RPBE are single points on those structures. optB88-vdW is close kin to rev-vdW-DF2, so their agreement shows little, and RPBE has no dispersion, so it binds large fragments too weakly. A star marks what is adsorbed. Each fragment is alone in its cell on a clean face, where a film that grows is crowded and rough. Energies are electronic, with no zero-point energy unless they say so. The slab is Al32Ni32, with its lowest 32 atoms held, in a cell of 0.94 nm² by 25 Å, with a dipole correction. Its k-mesh is 2×2 shifted for structures and 3×3 for energies, which are extrapolated from a Gaussian smearing of 0.2 eV. Each energy had a search for lower electronic states. rev-vdW-DF2's also tested for a magnet, and the other methods have spin only where it found one. Free molecules and solids were relaxed in rev-vdW-DF2 too, in cells and meshes of their own, and each method has one cutoff for them and the slab. Atoms count as bonded within 1.22 times the sum of their covalent radii plus 0.1 Å, and hollows of different stacking aren't told apart. Wavenumbers are with the slab held still, so by the reduced mass the stretch of a bond to one of its atoms is too low, by up to about half where that atom is much the lighter.", "search": "The learned potential PET-MAD relaxed 112 starts, which were made by docking it at random sites. It then tried 96 changes to the lowest. Another learned potential relaxed 144 more starts. DFT relaxed 5 of the proposed structures.", "known_errors": ["Against 9 binding energies of H, O and small molecules on Ru, Rh and Ir, derived from measurements, the mean absolute error was 0.33 eV (29% of the mean size) in rev-vdW-DF2, 0.49 (43%) in r²SCAN+rVV10, 0.33 (29%) in optB88-vdW and 0.29 (25%) in RPBE. In rev-vdW-DF2, all of them were too strong. RPBE's error is mostly that of NH₃ and two alkanes, which it binds too weakly or not at all. In rev-vdW-DF2, 7 differences between them of over 0.2 eV (0.61 on average) were 25% off, and 100% had the right sign. So rev-vdW-DF2 missed our pass mark (0.2 eV and 25%, with differences under 50% off and 85% right in sign). Trends between faces are barely tested. No measured case had a halogen, a precursor or a large ligand, or was on Mo or a compound.", "A random 75 early fragments were searched again, about three times as hard and from another seed. In rev-vdW-DF2 that found a state over 0.1 eV lower (3% of a mean formation energy) in 6 of them, by at most 0.8 eV. The larger ones among them had had about 50 to 65 starts on PET-MAD, where later ones have 112."], "adsorption_energy_eV": {"reaction": "cyclo[C(CH2CH3)CH2CH2CH2CH](g) → cyclo[C(CH2CH3)CH2CH2CH2CH]*", "rev-vdW-DF2": -0.7, "r²SCAN+rVV10": -0.75, "optB88-vdW": -0.81, "RPBE": 0.31, "range": "1.12 eV, 174% of their mean size (0.11 eV without RPBE)", "signs": "differ, but only by RPBE's"}, "formation_energy_eV": {"reaction": "7 CH4(g) → cyclo[C(CH2CH3)CH2CH2CH2CH]* + 8 H2(g)", "rev-vdW-DF2": 5.18, "r²SCAN+rVV10": 5.91, "optB88-vdW": 5.06, "RPBE": 7.11, "range": "2.05 eV, 35% of their mean size (0.85 eV without RPBE)", "signs": "agree"}, "desorption": {"about": "Whole, by detailed balance with an ideal gas, assuming that every collision sticks with no barrier, on 15 sites a nm². It may react sooner. The adsorbate's atoms vibrate harmonically on a rigid slab, with imaginary modes and those under 50 cm⁻¹ raised to that, which understates the entropy of what is loosely bound.", "°C": [200, 300, 400], "rev-vdW-DF2_zero_point_change_on_adsorbing_eV": -0.01, "free_energy_of_adsorption_at_10_Pa_eV": {"rev-vdW-DF2": [0.55, 0.81, 1.06], "r²SCAN+rVV10": [0.5, 0.76, 1.01], "optB88-vdW": [0.44, 0.69, 0.94]}, "log10_rate_constant_per_s": {"rev-vdW-DF2": [9.8, 11.0, 11.7], "r²SCAN+rVV10": [9.3, 10.5, 11.4], "optB88-vdW": [8.6, 10.0, 10.9], "range": [1.2, 1.0, 0.8]}, "unbound_at_this_structure_or_too_weakly_bound_for_a_rate_in": ["RPBE"]}, "in_rev-vdW-DF2": {"bonded": "no bond to the slab", "bonds_to_the_slab_Å": "none, and the nearest contact is 2.49 Å", "own_bonds_Å": {"C1–C5": 1.52, "C5–C8": 1.49, "C8–C9": 1.35, "C9–C11": 1.5, "C11–C14": 1.54, "C8–C17": 1.51, "C14–C17": 1.54}, "bader_charge_e": -0.07, "bader_charges_e": {"C1": 0.02, "C5": 0.04, "C8": -0.05, "C9": -0.1, "C11": 0.04, "C14": 0.03, "C17": 0.03}, "work_function_eV": {"clean": 4.89, "with_it": 4.3}, "largest_move_of_a_slab_atom_Å": 0.08, "wavenumbers_cm-1": "34 41 44 70 85 107 127 165 198 230 280 394 423 587 627 725 788 817 852 870 897 935 965 999 1016 1051 1061 1108 1122 1178 1193 1232 1240 1262 1278 1294 1349 1359 1393 1411 1415 1431 1439 1445 1609 2784 2835 2880 2886 2909 2911 2915 2921 2980 2993 3000 3083", "poses_and_their_eV_above_it_on_the_structures_mesh": [["no bond to the slab", 0.0], ["no bond to the slab", 0.04], ["no bond to the slab", 0.06]], "structure_Å": "C1 0.00 0.00 3.48; H2 0.56 0.45 2.65; H3 -1.01 0.43 3.46; H4 0.48 0.31 4.42; C5 -0.05 -1.52 3.36; H6 -0.66 -1.95 4.18; H7 -0.58 -1.81 2.43; C8 1.28 -2.20 3.36; C9 2.51 -1.65 3.21; H10 2.69 -0.57 3.10; C11 3.61 -2.64 3.41; H12 4.41 -2.56 2.64; H13 4.11 -2.48 4.38; C14 2.88 -4.00 3.34; H15 2.97 -4.40 2.31; H16 3.30 -4.76 4.02; C17 1.40 -3.68 3.61; H18 0.71 -4.27 2.97; H19 1.10 -3.90 4.66"}, "run_times": ["a search for a fragment's poses with the learned potential PET-MAD (83 atoms): 761 s on 16 vCPUs (AMD EPYC).", "relaxations with a learned potential, and not DFT (83 atoms): 31 s on one shared H100.", "rev-vdW-DF2 relaxation of a slab, 6 runs (64 to 83 atoms): 23 to 235 s each on 16 vCPUs (AMD EPYC).", "rev-vdW-DF2 single point on a slab, with a search for lower electronic states, 3 runs (64 to 83 atoms): 12 to 283 s each on 16 vCPUs (AMD EPYC).", "r²SCAN+rVV10 single point on a slab, with a search for lower electronic states, 2 runs (64 to 83 atoms): 68 to 153 s each on 16 vCPUs (AMD EPYC).", "optB88-vdW single point on a slab, with a search for lower electronic states, 2 runs (64 to 83 atoms): 25 to 49 s each on 16 vCPUs (AMD EPYC).", "RPBE single point on a slab, with a search for lower electronic states, 2 runs (64 to 83 atoms): 17 to 46 s each on 16 vCPUs (AMD EPYC).", "rev-vdW-DF2 force constants of an adsorbate by finite differences in the DFT code, 4 runs (83 atoms): 386 to 474 s each on 16 vCPUs (AMD EPYC)."]}